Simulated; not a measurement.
{"formula": "TiSe", "space_group": "Pnma", "property": "barrier to an atom's migration", "of": {"atom": "Se", "mechanism": "vacancy", "path": "the easiest that leads in all three directions"}, "method": {"name": "r²SCAN in a supercell, on paths from nudged elastic bands in the learned potential PET-OMat", "program": "The DFT code, with UPET 0.3.1 and ASE 3.30 for the paths", "known_error": ""}, "notes": ["The barrier is the least energy, above the lowest form of one isolated vacancy, at which the hops that were found join into one network in three directions. The energy to make the vacancy, its binding to other defects, and zero-point motion are left out.", "The supercell has 48 atoms and repeats every 9.0 Å, with the crystal's lattice held. The vacancy is neutral, since the crystal is a metal.", "The potential's own figures and the size corrections come from structures that the learned potential PET-OMat relaxed and DFT didn't. The potential was trained on PBE.", "Each energy has its own size correction, for the strain between the defect and its periodic copies, which the potential finds in a cell of 288 atoms.", "PET-OMat takes no spins as input, and learned mostly from parallel ones.", "The search follows a limited number of forms and hops, and can miss a lower path.", "Fixed settings of the search for hops, unless a run says otherwise: BFGS relaxes the defect's forms to 0.015 eV/Å or for 150 steps, whichever comes first. Each hop is first relaxed halfway along, in up to 5 of the roomiest ways past the atoms in between. Only hops that may bear on a barrier, and a few more, get a band, by one of those ways. Another way gets one only if its middle lies below that band's top, so a lower way can be missed. A band starts with 5 to 9 images between its ends, and has springs of 1 eV/Å² and the improved tangent. FIRE moves it to 0.3 eV/Å or for 25 steps, and then, with its top image climbing and looser limits for the others, to 0.04 eV/Å or for 80 steps. A band that passes a resting place is split there. A top image that hasn't settled is then moved on its own, by BFGS. A hop is given up if its ends relax to other places, if over 0.12 eV/Å is left on its top image, or if an atom jumps over 2.2 Å between images. In a larger cell BFGS relaxes each form and saddle to 0.01 eV/Å or for 110 steps, with a saddle kept from moving along its unstable mode, or along its band if none is found. It counts as lost there if its fastest atom's distance to one of its 4 nearest neighbours changes by over 0.3 Å. Any band still running 120 minutes into the search is stopped, and so is any relaxation at 180 minutes.", "Fixed settings of the denser bands in PET-OMat: up to 12 hops that still have no saddle, and may decide the easiest path or the barrier that was asked for, get such bands from two starts, and keep the lower. Those have 7 to 35 images between their ends, whatever number the run has set, and springs of 5 eV/Å². FIRE moves them whole for up to 250 steps, and only then do their top images climb, by BFGS. They are given up 220 minutes into the search, and in this potential the search's other two limits on time are 180 minutes longer than usual.", "Fixed settings of DFT's correction of a hop: it takes up to 10 quasi-Newton steps, which start from the potential's force constants and move no atom over 0.2 Å. They end once the next is predicted to change the energy by under 0.02 eV, or 0.06 after the last that is allowed, and that change is added. A saddle whose first forces reach 0.15 eV/Å (rms) is also tested by a step off it, if any step is left.", "The remaining notes are on the crystal's structure and ground state.", "A real form can lie above another if it is made at high pressure or temperature. DFT can also misrank two forms, as r²SCAN puts rutile above anatase, and hcp Co above bcc."], "caution": "Some of these results are doubtful; see the notes after them.", "structure": {"cell": {"a": 6.464, "b": 3.492, "c": 6.232}, "sites": [["Ti", "4c", 0.0057, 0.25, 0.192], ["Se", "4c", 0.217, 0.25, 0.5832]], "relaxed_in": "r²SCAN", "starting_structure": "a measured one from the Crystallography Open Database"}, "values": {"barrier_in_all_three_directions_eV": 3.02, "hops_calculated_in_DFT": [{"between": "two Se sites", "length_Å": 3.46, "saddle_above_the_lowest_form_eV": 3.02}, {"between": "two Se sites", "length_Å": 3.84, "direction": "in the ac plane", "saddle_above_the_lowest_form_eV": 3.37}], "neighbours_of_the_moving_atom": {"at_the_limiting_saddle": "2 Ti at 2.36 Å, 2 more Ti at 3.09 Å and 4 Se at 3.10 to 3.37 Å", "nearest_other_atom_there": "Ti at 3.47 Å", "nearest_Ti_there_had_they_not_moved": "2.11 Å", "nearest_Ti_when_it_is_on_its_lattice_site": "6 at 2.53 to 2.79 Å"}, "size_correction_in_the_barrier_eV": -0.01, "by_the_learned_potential_alone": {"barrier_in_all_three_directions_eV": 2.59, "energies_along_the_limiting_hop_without_size_correction_eV": [0.0, 0.28, 1.13, 2.13, 2.59, 2.13, 1.17, 0.31, 0.01], "limiting_hop_bows_by_Å": 0.0}}, "ground_state": {"method": "r²SCAN", "program": "dft", "energy_above_hull_meV_per_atom": 13, "magnetic_order": "antiferromagnetic"}, "notes_on_the_results": {"notes": ["Those differ slightly, which adds to the error of any difference between the runs, and can by itself fail a check.", "The path also needs 1 other kind of hop, with a lower saddle, which this calculation left to the potential.", "The supercell's net moment is 0.7 μB with the vacancy at rest, and 0.9 at the saddle. Each was started from one pattern of spins, and other states of the spins or orbitals, which weren't searched, could shift the barrier.", "On the potential's vacancy and saddle, r²SCAN found forces of 0.13 eV/Å (rms). Relaxing them in r²SCAN moved atoms by up to 0.07 Å. That took 1 step for the vacancy and 1 step for the saddle.", "Of 6 candidate hops, the potential has a finished band for 5. The search dropped 1 of the 6 beforehand, for lying over about 5 eV halfway or for sliding to another resting place. With no correction for the cell's size, it has the limiting hop's top at 2.59 eV. The lowest hops that this calculation left to the potential are one of 3.49 Å along b, with its top at 1.75 eV; one of 3.60 Å, at 1.99 eV; one of 4.18 Å, at 3.10 eV.", "No barrier is given for the easiest path, since DFT didn't settle the saddle in 10 steps from the learned potential's structure.", "In the supercell the potential has 1.75 eV for the saddle that limits its own easiest path, and on the same structures, with no atom moved, a second potential, MACE-MPA-0, has 1.59 eV.", "The remaining notes are on the crystal's structure and ground state.", "The crystal lies 13 meV per atom above another structure of this formula, one built by analogy with a form of TiS, in space group P-6m2.", "DFT often gives a metal weak moments that the real one lacks, so this one's may not be real."]}, "run_times": {"this_property": ["The learned potential PET-OMat, relaxations and nudged elastic bands for a vacancy's hops, then single points of the smaller cell in MACE-MPA-0 (47 atoms, at least 5 paths, minima and saddles relaxed again with 287 atoms): 1.9 min on 16 vCPUs (Intel Xeon).", "The learned potential PET-OMat, finite-difference Hessian to precondition DFT's steps, 3 runs (47 atoms): 18 to 31 s each on 4 vCPUs, summing to 71 s.", "r²SCAN single point, with its SCF unconverged, 3 runs (47 atoms, 72 k-points, spin-polarised): 47 to 52 min each on 16 vCPUs (AMD EPYC), summing to 2.5 h.", "r²SCAN single point, 3 runs (47 atoms, 72 k-points, spin-polarised): 28 min to 1.9 h each on 32 vCPUs, summing to 3.9 h.", "r²SCAN single point (47 atoms, 72 k-points, spin-polarised): 36 min on 16 vCPUs (AMD EPYC).", "r²SCAN single point, 3 runs (47 atoms, 72 k-points, spin-polarised): 6.1 to 8.1 min each on 16 vCPUs (AMD EPYC), summing to 21 min.", "Together these used 180 vCPU-hours."]}}